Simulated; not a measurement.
{"series": "Ions by the loss of CO from Fe(CO)3L (L neutral), in the gas", "what_changes": "the ligand L", "about": "These values are gathered from the members' own records, and the series may have further members that aren't given here. A pair of members is compared in the methods that have both. The methods disagree on it if two put it in opposite orders, each by more than any stated margin, and it's otherwise too close to tell if one is within that margin. Signs are counted likewise. A percentage is null where the mean size is within the margin. Agreement between methods doesn't show that they're right.", "quantities": [{"quantity": "the threshold at 0 K of dissociative ionisation, in eV", "methods_and_checks": ["A threshold is the least energy that an electron has to bring for the parts at rest, with no barrier or resonance calculated, and a negative one means that the step gives out energy. Single points in PySCF, in a triple-zeta basis with diffuse functions (quadruple zeta for CCSD(T)), on ωB97X-D3(BJ) structures, with a shared spin–orbit shift and, unless the value is vertical, zero-point energy. A member may never have been made. Each ion has the lowest form that any start reached. Other isomers weren't searched for, and may lie lower. The check that follows covers only the members that are marked as within it. On 16 measured thresholds of dissociative ionisation (of halomethanes, three hydrides and three carbonyls), ωB97M-V is off by a mean of 0.25 eV (2.1%), which passes the limit of 3% that was set beforehand, as do its trends."], "members": [{"member": "e⁻ + Fe(chd)(CO)3 → Fe(chd)(CO)2⁺ + CO + 2 e⁻ (L = chd, 1,3-cyclohexadiene)", "note": "ωB97M-V lies 0.39 eV outside the other functionals' range for this value, so the main value is unsure. In smaller compounds of transition metals where it did so, CCSD(T) usually lay towards the others. The double hybrid lies 0.85 eV outside the other functionals' range for this value. Either side may be wrong, as where one determinant describes a species badly.", "ωB97M-V": 7.83, "PBE0-D3(BJ)": 8.22, "r²SCAN-D4": 8.77, "B2GP-PLYP-D3(BJ)": 9.62}, {"member": "e⁻ + Fe(C4H6)(CO)3 → Fe(C4H6)(CO)2⁺ + CO + 2 e⁻ (L = C4H6, butadiene)", "note": "ωB97M-V lies 0.34 eV outside the other functionals' range for this value, so the main value is unsure. In smaller compounds of transition metals where it did so, CCSD(T) usually lay towards the others. The double hybrid lies 0.64 eV outside the other functionals' range for this value. Either side may be wrong, as where one determinant describes a species badly. Its own record has more doubts.", "ωB97M-V": 8.22, "PBE0-D3(BJ)": 8.56, "r²SCAN-D4": 9.18, "B2GP-PLYP-D3(BJ)": 9.82}, {"member": "e⁻ + Fe(dmbd)(CO)3 → Fe(dmbd)(CO)2⁺ + CO + 2 e⁻ (L = dmbd, 2,3-dimethylbutadiene)", "note": "ωB97M-V lies 0.32 eV outside the other functionals' range for this value, so the main value is unsure. In smaller compounds of transition metals where it did so, CCSD(T) usually lay towards the others. The double hybrid lies 0.76 eV outside the other functionals' range for this value. Either side may be wrong, as where one determinant describes a species badly. Its own record has more doubts.", "ωB97M-V": 8.05, "PBE0-D3(BJ)": 8.37, "r²SCAN-D4": 8.96, "B2GP-PLYP-D3(BJ)": 9.71}, {"member": "e⁻ + Fe(C2H4)(CO)3 → Fe(C2H4)(CO)2⁺ + CO + 2 e⁻ (L = C2H4, ethylene)", "note": "The methods disagree on the spin of Fe(C2H4)(CO)3: the singlet is lower in B2GP-PLYP-D3(BJ), by up to 1.22 eV. The relaxed Fe(C2H4)(CO)3 is taken as the triplet in every method. ωB97M-V lies 0.45 eV outside the other functionals' range for this value, so the main value is unsure. In smaller compounds of transition metals where it did so, CCSD(T) usually lay towards the others. Its own record has more doubts.", "ωB97M-V": 7.39, "PBE0-D3(BJ)": 7.86, "r²SCAN-D4": 8.77, "B2GP-PLYP-D3(BJ)": 7.84}, {"member": "e⁻ + Fe(C2Me2)(CO)3 → Fe(C2Me2)(CO)2⁺ + CO + 2 e⁻ (L = C2Me2, 2-butyne)", "note": "ωB97M-V lies 0.43 eV outside the other functionals' range for this value, so the main value is unsure. In smaller compounds of transition metals where it did so, CCSD(T) usually lay towards the others.", "ωB97M-V": 7.5, "PBE0-D3(BJ)": 7.93, "r²SCAN-D4": 8.95, "B2GP-PLYP-D3(BJ)": 9.52}, {"member": "e⁻ + Fe(CO)4 → Fe(CO)3⁺ + CO + 2 e⁻ (L = CO, carbonyl)", "note": "The relaxed Fe(CO)4 is taken as the triplet in every method. ωB97M-V is 0.87 eV from CCSD(T) for this value, so the main value is unsure. Its own record has more doubts.", "ωB97M-V": 7.89, "PBE0-D3(BJ)": 8.49, "r²SCAN-D4": 9.51, "B2GP-PLYP-D3(BJ)": 8.96, "CCSD(T)": 8.76}, {"member": "e⁻ + Fe(CO)3(N2) → Fe(CO)2(N2)⁺ + CO + 2 e⁻ (L = N2, dinitrogen)", "note": "ωB97M-V is 0.76 eV from CCSD(T) for this value, so the main value is unsure. Its own record has more doubts.", "ωB97M-V": 7.56, "PBE0-D3(BJ)": 8.12, "r²SCAN-D4": 9.15, "B2GP-PLYP-D3(BJ)": 8.05, "CCSD(T)": 8.33}, {"member": "e⁻ + Fe(CO)3(CNMe) → Fe(CO)2(CNMe)⁺ + CO + 2 e⁻ (L = CNMe, methyl isocyanide)", "note": "The methods disagree on the spin of Fe(CO)3(CNMe): the singlet is lower in B2GP-PLYP-D3(BJ), by up to 1.66 eV. The relaxed Fe(CO)3(CNMe) is taken as the triplet in every method. ωB97M-V lies 0.53 eV outside the other functionals' range for this value, so the main value is unsure. In smaller compounds of transition metals where it did so, CCSD(T) usually lay towards the others. Its own record has more doubts.", "ωB97M-V": 7.01, "PBE0-D3(BJ)": 7.54, "r²SCAN-D4": 8.51, "B2GP-PLYP-D3(BJ)": 7.59}, {"member": "e⁻ + Fe(CO)3(PF3) → Fe(CO)2(PF3)⁺ + CO + 2 e⁻ (L = PF3, trifluorophosphine)", "note": "The methods disagree on the spin of Fe(CO)3(PF3): the singlet is lower in B2GP-PLYP-D3(BJ), by up to 0.17 eV. The relaxed Fe(CO)3(PF3) is taken as the triplet in every method. ωB97M-V lies 0.56 eV outside the other functionals' range for this value, so the main value is unsure. In smaller compounds of transition metals where it did so, CCSD(T) usually lay towards the others. Its own record has more doubts.", "ωB97M-V": 8.01, "PBE0-D3(BJ)": 8.57, "r²SCAN-D4": 9.51, "B2GP-PLYP-D3(BJ)": 9.28}, {"member": "e⁻ + Fe(CO)3(PH3) → Fe(CO)2(PH3)⁺ + CO + 2 e⁻ (L = PH3, phosphine)", "note": "The methods disagree on the spin of Fe(CO)3(PH3): the singlet is lower in B2GP-PLYP-D3(BJ), by up to 1.57 eV. The relaxed Fe(CO)3(PH3) is taken as the triplet in every method. ωB97M-V is 0.81 eV from CCSD(T) for this value, so the main value is unsure. Its own record has more doubts.", "ωB97M-V": 7.31, "PBE0-D3(BJ)": 7.84, "r²SCAN-D4": 8.75, "B2GP-PLYP-D3(BJ)": 7.92, "CCSD(T)": 8.12}, {"member": "e⁻ + Fe(CO)3(NH3) → Fe(CO)2(NH3)⁺ + CO + 2 e⁻ (L = NH3, ammine)", "note": "ωB97M-V is 0.77 eV from CCSD(T) for this value, so the main value is unsure. CCSD(T) is unsure, since its triples move it by 0.97 eV for this value. Its own record has more doubts.", "ωB97M-V": 7.0, "PBE0-D3(BJ)": 7.55, "r²SCAN-D4": 8.43, "B2GP-PLYP-D3(BJ)": 7.42, "CCSD(T)": 7.77}, {"member": "e⁻ + Fe(CO)3(NMe3) → Fe(CO)2(NMe3)⁺ + CO + 2 e⁻ (L = NMe3, trimethylamine)", "note": "The methods disagree on the spin of Fe(CO)2(NMe3)⁺: the doublet is lower in r²SCAN-D4, by up to 0.13 eV. The relaxed Fe(CO)2(NMe3)⁺ is taken as the quartet in every method. ωB97M-V lies 0.39 eV outside the other functionals' range for this value, so the main value is unsure. In smaller compounds of transition metals where it did so, CCSD(T) usually lay towards the others. Its own record has more doubts.", "ωB97M-V": 6.88, "PBE0-D3(BJ)": 7.4, "r²SCAN-D4": 8.23, "B2GP-PLYP-D3(BJ)": 7.27}, {"member": "e⁻ + Fe(CO)3(py) → Fe(CO)2(py)⁺ + CO + 2 e⁻ (L = py, pyridine)", "note": "ωB97M-V lies 0.44 eV outside the other functionals' range for this value, so the main value is unsure. In smaller compounds of transition metals where it did so, CCSD(T) usually lay towards the others. In the reference determinant of B2GP-PLYP-D3(BJ), Fe(CO)3(py) is a mixture of spins (⟨S²⟩ is 2.84, against 2.00 for a pure triplet), which makes B2GP-PLYP-D3(BJ) less sure.", "ωB97M-V": 6.73, "PBE0-D3(BJ)": 7.26, "r²SCAN-D4": 8.13, "B2GP-PLYP-D3(BJ)": 7.17}, {"member": "e⁻ + Fe(CO)3(NCMe) → Fe(CO)2(NCMe)⁺ (rearranged) + CO + 2 e⁻ (L = NCMe, acetonitrile)", "note": "Fe(CO)2(NCMe)⁺ has 1 stretched or broken Fe–C bond (3.16 Å). So this value isn't comparable with an intact ion's. ωB97M-V lies 0.46 eV outside the other functionals' range for this value, so the main value is unsure. In smaller compounds of transition metals where it did so, CCSD(T) usually lay towards the others. In the reference determinant of B2GP-PLYP-D3(BJ), Fe(CO)3(NCMe) is a mixture of spins (⟨S²⟩ is 2.77, against 2.00 for a pure triplet), which makes B2GP-PLYP-D3(BJ) less sure.", "ωB97M-V": 6.75, "PBE0-D3(BJ)": 7.32, "r²SCAN-D4": 8.24, "B2GP-PLYP-D3(BJ)": 7.21}, {"member": "e⁻ + Fe(CO)3(OH2) → Fe(CO)2(OH2)⁺ + CO + 2 e⁻ (L = OH2, aqua)", "note": "ωB97M-V is 0.65 eV from CCSD(T) for this value, so the main value is unsure. CCSD(T) is unsure, since its triples move it by 0.92 eV for this value. Its own record has more doubts.", "ωB97M-V": 7.05, "PBE0-D3(BJ)": 7.5, "r²SCAN-D4": 8.38, "B2GP-PLYP-D3(BJ)": 7.29, "CCSD(T)": 7.69}, {"member": "e⁻ + Fe(CO)3(thf) → Fe(CO)2(thf)⁺ + CO + 2 e⁻ (L = thf, tetrahydrofuran)", "note": "ωB97M-V lies 0.39 eV outside the other functionals' range for this value, so the main value is unsure. In smaller compounds of transition metals where it did so, CCSD(T) usually lay towards the others. In the reference determinant of B2GP-PLYP-D3(BJ), Fe(CO)3(thf) is a mixture of spins (⟨S²⟩ is 2.87, against 2.00 for a pure triplet), which makes B2GP-PLYP-D3(BJ) less sure.", "ωB97M-V": 6.74, "PBE0-D3(BJ)": 7.26, "r²SCAN-D4": 8.11, "B2GP-PLYP-D3(BJ)": 7.12}, {"member": "e⁻ + Fe(CO)3(SMe2) → Fe(CO)2(SMe2)⁺ + CO + 2 e⁻ (L = SMe2, dimethyl sulfide)", "note": "The methods disagree on the spin of Fe(CO)3(SMe2): the singlet is lower in B2GP-PLYP-D3(BJ), by up to 1.73 eV. The relaxed Fe(CO)3(SMe2) is taken as the triplet in every method. ωB97M-V lies 0.50 eV outside the other functionals' range for this value, so the main value is unsure. In smaller compounds of transition metals where it did so, CCSD(T) usually lay towards the others. Its own record has more doubts.", "ωB97M-V": 7.04, "PBE0-D3(BJ)": 7.55, "r²SCAN-D4": 8.43, "B2GP-PLYP-D3(BJ)": 7.53}], "agreement": {"margin": 0.05, "all methods": {"on_each_member's_sign": {"agree": 17, "disagree": 0}, "on_each_pair's_order": {"agree": 107, "disagree": 13, "too_close_to_tell": 16}}, "PBE0-D3(BJ) against ωB97M-V": {"on_each_member's_sign": {"agree": 17, "disagree": 0}, "on_each_pair's_order": {"agree": 123, "disagree": 1, "too_close_to_tell": 12}, "mean_difference": 0.493, "mean_absolute_difference_as_percent_of_the_mean_size": 6.7, "mean_absolute_difference_in_changes_between_members_as_percent_of_their_mean_size": 15.4}, "r²SCAN-D4 against ωB97M-V": {"on_each_member's_sign": {"agree": 17, "disagree": 0}, "on_each_pair's_order": {"agree": 113, "disagree": 6, "too_close_to_tell": 17}, "mean_difference": 1.36, "mean_absolute_difference_as_percent_of_the_mean_size": 18.4, "mean_absolute_difference_in_changes_between_members_as_percent_of_their_mean_size": 38.3}, "B2GP-PLYP-D3(BJ) against ωB97M-V": {"on_each_member's_sign": {"agree": 17, "disagree": 0}, "on_each_pair's_order": {"agree": 119, "disagree": 6, "too_close_to_tell": 11}, "mean_difference": 0.845, "mean_absolute_difference_as_percent_of_the_mean_size": 11.5, "mean_absolute_difference_in_changes_between_members_as_percent_of_their_mean_size": 108.2}, "CCSD(T) against ωB97M-V": {"on_each_member's_sign": {"agree": 5, "disagree": 0}, "on_each_pair's_order": {"agree": 9, "disagree": 0, "too_close_to_tell": 1}, "mean_difference": 0.772, "mean_absolute_difference_as_percent_of_the_mean_size": 10.5, "mean_absolute_difference_in_changes_between_members_as_percent_of_their_mean_size": 21.8}}}, {"quantity": "the threshold at 0 K of dissociative attachment, with the electron on what remains, in eV"}]}